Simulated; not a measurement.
{"formula": "Y5SiS4", "space_group": "I4/m", "property": "relaxed structure and formation energy", "method": {"name": "r²SCAN", "program": "dft", "known_error": "On compounds other than oxides and halides in our tests, it missed measured formation enthalpies by 0.06 eV per atom and volumes by 1.6% on average. Its competing phases and elements may have used one too. Put on one zero, their energies agreed within 0.13 meV per atom in nine of ten, but about one magnetic run in fifty ended in another state."}, "notes": ["A learned potential took the relaxation's first steps, and DFT finished it. No distortion of lower symmetry was looked for, except any that an order of spins or orbitals brings, so the crystal may be unstable against one.", "The hull is built from a list of measured and predicted phases of these elements, in the same method. Most of those were relaxed by a learned potential and then loosely by DFT, which in a few left the potential's cell as it was.", "In our tests the cohesive energies of 22 transition metals missed by 0.4 eV per atom on average, and a compound carries its elements' errors in proportion.", "The states at the Fermi level are averaged over about 0.1 eV.", "A label such as Y1 counts that element's sites, in the structure's order.", "The formation energy is relative to hcp Y (ferromagnetic in r²SCAN, unlike the real metal; the moments lower that metal by about 40 meV per Y atom), diamond Si and orthorhombic S₈.", "Our list of phases has no other structure of this formula, so none was compared."], "structure": {"cell": {"a": 8.865, "c": 5.599}, "sites": [["Y", "2a", 0, 0, 0], ["Y", "8h", 0.2032, 0.4014, 0], ["Si", "2b", 0, 0, 0.5], ["S", "8h", 0.0997, 0.6976, 0]], "relaxed_in": "r²SCAN", "before_relaxation": {"source": "a calculated one from the Alexandria database", "space_group": "I4/m", "cell": {"a": 8.887, "c": 5.596}, "sites": [["Y", "2a", 0, 0, 0], ["Y", "8h", 0.2026, 0.4011, 0], ["Si", "2b", 0, 0, 0.5], ["S", "8h", 0.0999, 0.698, 0]]}}, "values": {"formation_energy_eV_per_atom": -2.05, "energy_above_hull_meV_per_atom": 0, "cohesive_energy_eV_per_atom": 5.76, "band_gap_eV": 0.0, "states_at_fermi_level_per_eV_per_atom": 0.34, "unenhanced_sommerfeld_coefficient_mJ_per_K2_per_mol_of_atoms": 0.8, "density_g_per_cm3": 4.53, "volume_Å3_per_atom": 22.0, "magnetic_order": "none", "dimensions_of_bonding": 3, "is_polar": false, "nearest_neighbours_Å": {"Y–Si": 2.77, "Y–S": 2.78}, "neighbours": {"Y1": "2 Si at 2.80 Å and 4 S at 2.82 Å", "Y2": "1 Si at 2.77 Å and 5 S (1 at 2.78, 2 at 2.80 and 2 at 2.82 Å)", "Si": "6 Y (4 at 2.77 and 2 at 2.80 Å) [octahedron]", "S": "6 Y (1 at 2.78, 2 at 2.80 and 3 at 2.82 Å)"}, "shortest_distances_of_other_pairs_Å": {"Y–Y": 3.92}, "lowest_mixture_of_other_formulas": [{"formula": "Y6SiS5", "space_group": "C2/m", "share_of_atoms": 0.6, "formation_energy_eV_per_atom": -2.087, "structure_is_from": "Alexandria"}, {"formula": "Y4SiS3", "space_group": "I4/mmm", "share_of_atoms": 0.4, "formation_energy_eV_per_atom": -1.995, "structure_is_from": "the Materials Project"}], "energy_above_that_mixture_meV_per_atom": 0}, "notes_on_the_results": {"notes": ["Through its 4 S, Y1 shares edges with 4 Y, and corners with 12 Y (Y–S–Y 89 to 179°). Through its 5 S, Y2 shares edges with 8 Y, and corners with 9 Y (Y–S–Y 89 to 180°). That count leaves out Si.", "The relaxed crystal is itself among the listed phases, one from Alexandria.", "No lower state came from starting with parallel spins."]}, "run_times": {"relaxation_and_ground_state": ["The learned potential PET-MAD, first guess at the structure, which DFT may not use (10 atoms): 9 s on 4 vCPUs (AMD EPYC).", "r²SCAN single point, 5 runs (10 atoms): from 11 s (160 k-points, light settings) to 17 s (160 k-points, spin-polarised, light settings) on 4 vCPUs (AMD EPYC), summing to 71 s.", "r²SCAN relaxation (10 atoms, 180 k-points, 4 steps): 9 s on 16 vCPUs (AMD EPYC).", "r²SCAN single point with band energies (10 atoms, 256 k-points, bands at 191 k-points): 12 s on 16 vCPUs (AMD EPYC).", "Together these used 11 vCPU-minutes."]}}